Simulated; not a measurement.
{"formula": "Hg2RhF8", "space_group": "P-1", "property": "electric field gradients and quadrupole couplings", "method": {"name": "r²SCAN", "program": "dft", "known_error": "These runs use the DFT code's usual PAW data, as the ground state did."}, "notes": ["The gradients are for atoms at rest. Vzz is the tensor's principal value of largest size. A coupling is the size of eQVzz/h, for the isotope's tabulated quadrupole moment Q (Stone, IAEA, INDC(NDS)-0833, 2021). A site's number counts its element's sites in the structure's order.", "Spin–orbit coupling is left out, which can move the gradients at and beside Hg. In our tests it moved some heavy elements' by next to nothing, and Bi's in Bi₂Se₃ by over half.", "We haven't compared a gradient at Hg with measurement, so the known error doesn't cover it.", "The gradients are those of the magnetic state, whose order, uneven filling of the orbitals or slight distortion can give a site a gradient or an asymmetry that the structure's symmetry forbids. Where it makes a site's atoms differ, the largest is given. An NQR line leaves out the hyperfine field of that order, which would split it.", "The remaining notes are on the crystal's structure and ground state.", "The magnetic orders were compared without spin–orbit coupling, which is strong on Rh, and can change which is lowest.", "r²SCAN can choose the wrong magnetic order, or give one to a crystal that really has none."], "caution": "The crystal's structure or ground state is in some doubt; see the notes after the results.", "values": {"sites": {"Hg": {"Vzz_1e21_V_per_m2": 16.6, "asymmetry": 0.49, "Vzz_axis": "at 83° to its shortest bond (to F)", "isotope": "201Hg", "quadrupole_coupling_size_MHz": 156, "highest_NQR_line_MHz": 80.9}, "Rh": {"Vzz_1e21_V_per_m2": -21.2, "asymmetry": 0.3}, "F1": {"Vzz_1e21_V_per_m2": -9.82, "asymmetry": 0.19}, "F2": {"Vzz_1e21_V_per_m2": 16.6, "asymmetry": 0.59}, "F3": {"Vzz_1e21_V_per_m2": 19.1, "asymmetry": 0.39}, "F4": {"Vzz_1e21_V_per_m2": 16.4, "asymmetry": 0.08}}}, "structure": {"cell": {"a": 4.597, "b": 5.914, "c": 6.136, "alpha": 76.16, "beta": 72.96, "gamma": 76.63}, "sites": [["Hg", "2i", 0.3612, 0.3503, 0.3337], ["Rh", "1a", 0, 0, 0], ["F", "2i", 0.1922, 0.608, 0.575], ["F", "2i", 0.2453, 0.6805, 0.0271], ["F", "2i", 0.2546, 0.1114, 0.1269], ["F", "2i", 0.2658, 0.0543, 0.696]], "relaxed_in": "r²SCAN", "starting_structure": "a calculated one from the Alexandria database"}, "ground_state": {"method": "r²SCAN", "program": "dft", "energy_above_hull_meV_per_atom": 0, "magnetic_order": "ferromagnetic", "kind_of_order_is_decided_in_this_method": false}, "notes_on_the_results": {"notes": ["The remaining notes are on the crystal's structure and ground state.", "The crystal's relaxation began in space group C2/m with 11 atoms in the primitive cell, and didn't keep that symmetry.", "The magnetic order is undecided, since the lowest states are too close to rank with confidence.", "The gap depends on the order: in r²SCAN and on the same k-points, another state, with opposed spins and no net moment, has a gap that is 0.07 eV wider.", "Without a U, the gap in r²SCAN of a compound with moments on an open d shell can be several times too narrow."]}, "run_times": {"this_property": ["r²SCAN single point with electric field gradients (22 atoms, 128 k-points, spin-polarised): 3.2 min on 16 vCPUs (Intel Xeon)."]}}